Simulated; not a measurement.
{"formula": "PuSb4O12", "space_group": "Im-3", "property": "Mössbauer parameters", "of": {"nucleus": "121Sb"}, "method": {"name": "r²SCAN", "program": "dft", "known_error": "In our tests its isomer shifts missed 16 measured ones by 0.5 mm/s on average, and its quadrupole couplings missed 83 measured ones of various elements, three of them Sb's, by 10% in the median."}, "notes": ["The parameters are for atoms at rest. Velocities are for the γ ray of 37.13 keV. They are calculated without the U, on the structure and in the magnetic order that r²SCAN+U gave. The coupling is eQVzz, for the ground level's tabulated quadrupole moment Q of −543 mb (Stone, IAEA, INDC(NDS)-0833, 2021).", "The hyperfine field rests on the calculated magnetic order, leaves out its orbital and dipolar parts, and isn't given as a value. At Sb in Pd₂MnSb it was 15% too large (Phys. Rev. C 13, OSTI 7362589).", "The isomer shift is against InSb, from the density at the nucleus by a straight line that is fitted to the measured shifts of 16 sites. In our tests that line put InSb itself at +0.47 mm/s, and not at zero. How well it ranks similar crystals hasn't been tested.", "Spin–orbit coupling is left out, which can move the gradients at and beside Pu and Sb. In our tests it moved some heavy elements' by next to nothing, and Bi's in Bi₂Se₃ by over half.", "The gradients are those of the magnetic state, whose order, uneven filling of the orbitals or slight distortion can give a site a gradient or an asymmetry that the structure's symmetry forbids.", "The remaining notes are on the crystal's structure and ground state.", "r²SCAN+U can choose the wrong magnetic order, or give one to a crystal that really has none."], "caution": "The crystal's structure or ground state is in some doubt; see the notes after the results.", "values": {"sites": {"Sb": {"isomer_shift_mm_per_s": 8.59, "quadrupole_coupling_mm_per_s": 2.4, "Vzz_1e21_V_per_m2": -5.47, "asymmetry": 0, "Vzz_axis": "along ⟨111⟩", "contact_hyperfine_field_T": null}}}, "structure": {"cell": {"a": 7.607}, "sites": [["Pu", "2a", 0, 0, 0], ["Sb", "8c", 0.25, 0.25, 0.25], ["O", "24g", 0, 0.1866, 0.2734]], "relaxed_in": "r²SCAN+U (U = 1 eV on Pu)", "starting_structure": "a calculated one from the Alexandria database"}, "ground_state": {"method": "r²SCAN+U", "program": "dft", "energy_above_hull_meV_per_atom": 2, "magnetic_order": "ferromagnetic", "kind_of_order_is_decided_in_this_method": false}, "notes_on_the_results": {"notes": ["At Sb the calculation gives a contact hyperfine field of +3.9 T, counted as positive along the crystal's net spin moment.", "By Löwdin's projections, Sb's valence shell holds 0.94 s and 1.71 p electrons, of which the p orbital along the axis of Vzz holds 0.58 electrons, and the two across it 0.56 each on average. These counts move charge from anions to cations, so they compare only between sites with like neighbours, and to about 0.03 electron. In our tests an imbalance of under 0.2 electron followed the gradient poorly. In a few test crystals an s electron was worth about −19 mm/s of shift, and a p electron +1.", "The remaining notes are on the crystal's structure and ground state.", "The ground state's moments on plutonium are the spins alone, without the orbital moments that spin–orbit coupling brings. The real moments on plutonium, and their order, may be quite different, or they may vanish.", "The magnetic order is undecided, since the lowest states are too close to rank with confidence.", "The electrons with a U may settle in several states, and this is the lowest that a search found in this cell."]}, "run_times": {"this_property": ["r²SCAN single point, 3 runs (17 atoms, spin-polarised): from 23 s (4×4×4 k-mesh) to 78 s (6×6×6 k-mesh) on 4 vCPUs (Intel Xeon), summing to 2.5 min.", "r²SCAN single point with electric field gradients (17 atoms, 6×6×6 k-mesh, spin-polarised): 43 s on 4 vCPUs (Intel Xeon).", "Together these used 13 vCPU-minutes."]}}